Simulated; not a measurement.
{"formula": "Ga2Ge2O7", "space_group": "P2_1/c", "property": "large polarons", "method": {"name": "r²SCAN, by Fröhlich's model and Feynman's solution of it, from the band masses, the Born charges and the vibrations at Γ", "program": "dft", "known_error": "In our tests on six simple semiconductors and halides, the electrons' coupling lay within 20% of the value that follows from measurements in five (listed by Devreese, arXiv:cond-mat/0004497) and was half of it in CuCl (whose measured phonon we took from memory), and holes, edges of d or f bands and compounds of Pb, Bi or Po weren't tested."}, "notes": ["Masses are in electron masses, at the polar phonons' energy from each band edge, and α is the Fröhlich coupling. The model leaves out short-range forces, which can trap a carrier whatever its α.", "Here k is in the reciprocal vectors of the cell that is given.", "The remaining notes are on the crystal's structure and ground state.", "The gap in r²SCAN is typically 20 to 30% too narrow, by our tests."], "caution": "Some of these results are doubtful; see the notes after them.", "values": {"electron_frohlich_coupling": 2.01, "electron_polaron_binding_meV": 110, "electron_polaron_mass_m_e": 0.46, "hole_frohlich_coupling": null, "hole_polaron_binding_meV": null, "hole_polaron_mass_m_e": null, "mean_longitudinal_polar_phonon_meV": 53}, "structure": {"cell": {"a": 4.984, "b": 9.688, "c": 5.583, "beta": 103.08}, "sites": [["Ga", "4e", 0.3407, 0.1859, 0.6564], ["Ge", "4e", 0.1577, 0.6033, 0.323], ["O", "2a", 0, 0, 0], ["O", "4e", 0.1005, 0.2186, 0.3253], ["O", "4e", 0.3073, 0.5012, 0.1384], ["O", "4e", 0.42, 0.7096, 0.5006]], "relaxed_in": "r²SCAN", "starting_structure": "a calculated one from the Alexandria database"}, "ground_state": {"method": "r²SCAN", "program": "dft", "energy_above_hull_meV_per_atom": 56, "magnetic_order": "none"}, "notes_on_the_results": {"notes": ["ε∞ is 3.35 and ε₀ is 11.3, and 1/ε∞ − 1/ε₀, as a mean over directions, is 0.208. The longitudinal polar modes that screen most lie between 15 and 114 meV. One mean stands for them only roughly.", "Electrons, at Γ: the conductivity mass is 0.31, and α uses ⟨√m⟩² = 0.31. Summed over the polar modes, α is 2.01, and with a mean phonon of 53 meV the length √(ħ/2mω) is 15.1 Å. The polaron is bound by 110 meV, and its mass is 0.46.", "Holes, at Γ: the conductivity mass is 2.1, and α uses ⟨√m⟩² = 3.9. Summed over the polar modes, α is 7.22, and with a mean phonon of 53 meV the length √(ħ/2mω) is 4.3 Å. The polaron is bound by 447 meV, and its mass is 330. With the band's anisotropy, the coupling is taken to add to the polaron's mass as α = 10.63 would in a round band. By direction and band, the masses run from about 0.88 to 15 or more, so one mass stands for them only roughly. The polaron's binding and mass are unsure, since so strongly coupled a carrier may well trap itself and hop, which a large polaron's model doesn't describe. None of these numbers for the holes counts as a value, since in r²SCAN another valley at the zone-boundary point k = (0.5, 0, 0), or a flat stretch of the band, lies within 0.05 eV of their edge, and the model leaves that out.", "The remaining notes are on the crystal's structure and ground state.", "Another structure of this formula, one built by analogy in space group C2/c, lies 20 meV per atom below the crystal."]}, "run_times": {"this_property": ["r²SCAN DFPT Γ-point phonons, permittivity and Born charges with their ground state (22 atoms, 40 k-points, further k-points of its own for the field's response): 81 s on 16 vCPUs (AMD EPYC).", "r²SCAN single point with band energies, 3 runs (22 atoms, 40 k-points): from 7 s (bands at 25 k-points) to 15 s (bands at 105 k-points) on 16 vCPUs (AMD EPYC), summing to 30 s.", "r²SCAN single point with band energies (22 atoms, 40 k-points, bands at 15 k-points): 18 s on 4 vCPUs (AMD EPYC).", "Together these used 31 vCPU-minutes."]}}